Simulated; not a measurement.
{"formula": "InAs2Se6", "space_group": "C2/c", "property": "vacancy", "of": {"defect": "In vacancy", "charge": 0}, "method": {"name": "r²SCAN+rVV10 supercell, relaxed in a fixed cell", "program": "dft", "known_error": "In 25 pure metals the vacancy's energy was 0.3 eV from the measured one on average and up to 1.1 eV off; no alloy or metallic compound was checked, and of magnetic compounds only two oxides, whose O vacancies were 0.3 and 0.9 eV too high."}, "caution": "Some of these results are doubtful; see the notes after them.", "structure": {"cell": {"a": 13.681, "b": 12.244, "c": 7.869, "beta": 123.3}, "sites": [["In", "4e", 0, 0.1503, 0.25], ["As", "8f", 0.1968, 0.4039, 0.4884], ["Se", "8f", 0.0636, 0.4476, 0.9856], ["Se", "8f", 0.1388, 0.2501, 0.5955], ["Se", "8f", 0.1415, 0.0445, 0.1855]], "relaxed_in": "r²SCAN+rVV10", "starting_structure": "a calculated one from the Alexandria database"}, "values": {"formation_energy_with_its_atom_put_in_its_element_eV": null, "element_as": null, "change_of_net_moment_muB": null}, "ground_state": {"method": "r²SCAN+rVV10", "program": "dft", "energy_above_hull_meV_per_atom": 109, "magnetic_order": "none"}, "notes_on_the_results": {"notes": ["Another defect let the crystal relax to a form that is 23 meV per atom lower, so the crystal is unstable at 0 K.", "Its energy isn't settled. Of the 57 atoms over 5.2 Å away, it moves 4 by more than the 0.5 Å that is allowed. The largest such move is Se's 0.79 Å, so the supercell may be too small for it, or the crystal unstable. In a supercell of 72 atoms that repeats every 13.7 Å, the calculation gave 2.85 eV for the vacancy, against fcc In (space group Fm-3m). The vacancy is set against the supercell relaxed without it, which lies 0.10 eV under the undistorted crystal. A lone vacancy's energy in this crystal may be very different, so nothing here counts as a value. A learned potential (PET-OMat) finds the crystal itself ready to distort, as DFT does, so DFT started from the undistorted crystal. Other minima weren't looked for, and one may be lower.", "The remaining notes are on the crystal's structure and ground state.", "The crystal's relaxation moved far from the starting structure.", "The ground state's bands, in r²SCAN+rVV10, touch or overlap only slightly, and that functional can close a real gap."]}, "run_times": {"this_property": ["The learned potential PET-OMat, relaxations of a supercell with a vacancy (71 atoms, 1 defect position): 94 s on 16 vCPUs (AMD EPYC).", "r²SCAN+rVV10 relaxation in a fixed cell, 2 runs (4 k-points): 3.1 min (72 atoms, 10 steps) and 3.8 min (71 atoms, 21 steps) on 16 vCPUs (Intel Xeon).", "r²SCAN+rVV10 single point, 4 runs: from 82 s (71 atoms, 4 k-points, spin-polarised) to 2.3 min (71 atoms, 3×3×3 k-mesh) on 16 vCPUs (Intel Xeon), summing to 8.0 min.", "r²SCAN+rVV10 single point, 2 runs (18 atoms): 32 s (16 k-points) and 77 s (108 k-points) on 4 vCPUs (Intel Xeon 6975P-C).", "Together these used 4.5 vCPU-hours.", "Its runs, timed or not, include those on the perfect crystal, but not any shared ones behind its element's energy."]}}